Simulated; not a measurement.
{"material": "amorphous SiO₂/largely crystalline HfO₂ with an oxide layer of C, at 3.6×10¹⁴ cations/cm²", "family": "thinner and thicker dipole layers between amorphous silica and largely crystalline hafnia", "design": {"dopant": "C", "codopant": null, "share": 50, "cations": 4}, "added_cations_1e14_per_cm2": {"C": 3.63}, "method": "Learned potentials made this structure. NEP89 quenched the two films, and PET-MAD relaxed them, and then, with every mass set to 25 u, melted the middle of the stack at 5000 K, held it at 3200 K for 4.5 ps, cooled it to 1400 K in 9 ps and then to 100 K, and relaxed it. r²SCAN at 500 eV (PAW, Γ point, dipole correction) then relaxed it for up to 12 steps, towards 0.12 eV/Å. Atoms tagged 0 stayed where the potentials put them, and those tagged 2 moved as one body. The undoped stacks' and crystalline oxides' values were calculated beforehand in the DFT code, with the same PAW files. A threshold shift is the vacuum step of a blank, which is the same stack with a layer of HfO₂, less this stack's. In trials with C alone, at eight cations a cell, no chain of bonds joined the silica to the hafnia in 12 of 16 cells. The shift of such a cell is that of two separate faces with the oxide between them, and not of a bonded gate stack. About half of the carbon was free CO₂. The blank's layer has as many cations as this one. What HSE06 adds to the blank is taken from a blank with eight. No cell was tested for whether bonds still join the silica to the hafnia.", "check_against_measurements": "At this dose the method failed its check. With La, Al and Y, mean shifts from the blank were 0.165 V off, where predicting no shift gives 0.166, though the three came out in the measured order. From the stack with no layer, which wasn't the check's zero, they were 0.05 V off. The measured values were interpolated or scaled from other doses, and the other elements and quantities are unchecked at this one. No measured shift was compared for C.", "limits": "There is no silicon channel, gate metal or fixed charge, and the layer was put at the interface by hand. The potentials have no explicit long-range electrostatics. PET-MAD's energies favour large dipoles more than r²SCAN's do, so it probably exaggerates differences between layers. The slab's free faces can set its gap. The melt's height is fixed by an assumed volume for each oxide, which the added thickness mostly repeats.", "note": "This is one small glass. Its step scatters from glass to glass by 0.6 to 1.2 V, depending on the layer, so only the mean of many is a prediction. A state's shares are as the DFT code divides it among the atoms, and another division would give other shares.", "zero_of_the_shifts": "The blank only adds HfO₂ to HfO₂, which should shift nothing, yet its vacuum step lies 0.21 ± 0.05 V from that of the stack with no layer, for an unknown cause. So the zero of these shifts is unsure by about that much, and those from the blank were mostly more negative than the measured ones.", "r2SCAN": {"vacuum_step_hafnia_less_silica_eV": -1.432, "slab_gap_eV": 4.334, "highest_filled_state_shares": {"Si": 0.01, "O": 0.95, "Hf": 0.05, "C": 0.0}, "lowest_empty_state_shares": {"Si": 0.0, "O": 0.45, "Hf": 0.55, "C": 0.0}, "threshold_shift_V": -0.281, "largest_force_left_eV_per_angstrom": 3.993, "dopants": {"C": {"effective_coordination_number": 2.24, "oxygen_bond_angstrom": 1.203, "share_of_its_oxygens_on_Si": 0.11, "share_of_its_oxygens_on_Hf": 0.22}}, "Si_O_Si_bridges": 46, "oxygens_on_one_Si": 4, "O_O_bonds": 0}, "structure_from_the_learned_potentials": {"cell_angstrom": [10.5, 10.5, 29.0], "elements": "Si O Si O O O O Si Si Si O Si Si O O O O O Si O O O Si Si O O Si O O Si Si O Si O O O O O Si O O Si O O O O O Si Si O O O O Si Si O O O O O O Si Si O O O O Si O Si O O O Hf Hf O Hf Hf O Hf Hf O O O O O O O O O Hf Hf Hf O O O O O O O Hf Hf Hf Hf O O O O Hf O O O Hf O O Hf O O O O O Hf O O O O O Hf O O O O Hf O Hf Hf Hf Hf O O O O O Hf O C O O O O O C O C O C", "tags": "111110010000110110011101010101100001001110000101001011000001110010111011222111211211211111222111121211121212111112122212112122121112111112111221111111111111", "positions_angstrom": [[6.361, 6.963, 9.769], [10.495, 9.706, 12.893], [1.911, 4.578, 10.724], [3.36, 1.2, 12.202], [7.204, 0.454, 9.931], [4.228, 0.771, 6.185], [3.615, 0.023, 8.539], [10.178, 6.423, 10.336], [8.544, 1.323, 6.301], [1.654, 8.799, 6.805], [7.317, 7.693, 6.282], [6.32, 3.353, 6.337], [7.617, 4.718, 11.155], [7.276, 3.457, 10.185], [10.498, 6.438, 8.726], [6.556, 5.941, 11.018], [9.009, 5.357, 10.693], [3.289, 8.769, 6.636], [4.272, 9.977, 7.154], [6.66, 8.455, 10.23], [1.478, 0.817, 14.843], [1.936, 10.313, 17.689], [1.027, 1.058, 6.016], [5.918, 3.087, 9.365], [3.034, 5.487, 8.202], [5.004, 2.103, 10.279], [7.544, 6.204, 6.925], [9.882, 7.88, 10.976], [8.376, 9.32, 8.165], [4.892, 1.42, 11.756], [6.435, 3.503, 13.648], [3.107, 3.1, 7.311], [0.102, 6.146, 7.146], [7.594, 2.522, 5.752], [7.888, 10.376, 5.885], [0.641, 1.536, 12.494], [9.104, 5.886, 6.618], [1.35, 9.315, 8.347], [1.947, 1.724, 11.597], [9.692, 10.372, 10.209], [0.912, 5.76, 11.142], [2.081, 4.222, 7.846], [1.308, 1.248, 7.622], [0.946, 4.78, 6.839], [2.177, 1.953, 5.238], [2.061, 3.336, 11.697], [8.712, 1.345, 7.945], [6.826, 9.824, 11.053], [7.343, 9.203, 6.885], [6.665, 4.953, 6.344], [5.655, 2.362, 12.828], [1.139, 9.95, 5.758], [5.532, 10.423, 11.786], [4.084, 5.608, 9.378], [8.544, 0.18, 9.069], [5.803, 9.532, 7.277], [6.145, 2.661, 7.815], [0.892, 7.412, 6.497], [7.179, 6.339, 8.504], [5.269, 4.67, 13.98], [1.465, 3.876, 9.309], [0.253, 0.617, 13.774], [2.012, 0.276, 8.733], [4.918, 3.121, 5.5], [3.344, 5.326, 10.77], [10.025, 1.533, 5.656], [1.783, 0.984, 10.16], [9.613, 9.384, 11.558], [5.171, 4.478, 9.157], [3.613, 2.255, 6.011], [4.796, 7.04, 9.357], [8.063, 9.558, 12.056], [2.035, 9.542, 21.913], [9.041, 7.871, 23.043], [0.302, 5.434, 21.435], [0.172, 3.641, 20.052], [8.99, 2.509, 20.827], [8.764, 2.163, 16.069], [9.051, 4.445, 21.94], [2.094, 7.552, 19.186], [5.575, 7.941, 19.336], [7.292, 6.626, 23.171], [5.424, 1.846, 18.809], [7.187, 0.967, 20.645], [5.539, 1.479, 22.618], [4.429, 7.64, 12.47], [2.366, 6.87, 17.39], [5.804, 7.066, 17.64], [3.554, 3.267, 16.366], [5.58, 9.803, 18.416], [3.782, 0.143, 22.45], [7.283, 0.143, 22.462], [5.539, 7.879, 23.037], [3.668, 5.975, 19.404], [2.212, 1.95, 18.776], [2.66, 8.558, 11.288], [0.05, 1.711, 17.001], [3.794, 9.065, 23.753], [8.984, 1.577, 19.035], [9.042, 1.475, 22.633], [3.448, 5.196, 17.363], [5.421, 2.418, 16.867], [2.121, 1.697, 16.548], [3.802, 5.438, 21.433], [3.804, 3.527, 20.446], [2.041, 1.479, 22.615], [7.348, 6.058, 19.501], [2.03, 6.972, 21.236], [7.139, 5.605, 17.515], [3.758, 0.979, 20.623], [7.418, 8.739, 19.704], [10.106, 3.833, 14.74], [2.084, 2.52, 20.734], [5.552, 4.451, 21.93], [9.06, 9.658, 18.087], [0.281, 0.141, 22.46], [5.532, 6.971, 21.231], [3.791, 6.624, 23.174], [4.053, 0.895, 16.74], [0.287, 9.061, 23.762], [6.588, 5.732, 15.42], [7.391, 0.188, 18.733], [7.281, 9.064, 23.762], [0.331, 6.165, 19.5], [2.051, 4.449, 21.932], [0.292, 6.62, 23.18], [7.3, 3.506, 20.414], [7.307, 5.435, 21.433], [8.657, 3.945, 17.217], [7.249, 1.211, 16.922], [1.483, 4.376, 17.299], [5.541, 9.544, 21.901], [3.769, 0.237, 18.674], [0.45, 8.79, 19.43], [10.319, 4.682, 18.168], [9.16, 7.778, 19.223], [5.538, 2.56, 20.826], [2.038, 7.874, 23.042], [0.586, 5.878, 14.275], [3.351, 8.869, 14.94], [0.391, 1.012, 20.609], [9.044, 6.968, 21.235], [9.035, 9.538, 21.916], [0.179, 0.307, 18.634], [5.56, 9.573, 14.973], [0.097, 4.865, 14.502], [9.387, 1.12, 14.498], [4.348, 5.877, 15.578], [9.124, 6.459, 17.65], [3.628, 8.798, 19.492], [7.584, 4.171, 12.703], [3.54, 8.097, 11.883], [6.893, 2.936, 15.101], [5.408, 5.467, 15.03], [5.555, 4.317, 17.613], [4.455, 9.217, 14.96]]}, "structure_after_r2SCAN": {"cell_angstrom": [10.5, 10.5, 29.0], "elements": "Si O Si O O O O Si Si Si O Si Si O O O O O Si O O O Si Si O O Si O O Si Si O Si O O O O O Si O O Si O O O O O Si Si O O O O Si Si O O O O O O Si Si O O O O Si O Si O O O Hf Hf O Hf Hf O Hf Hf O O O O O O O O O Hf Hf Hf O O O O O O O Hf Hf Hf Hf O O O O Hf O O O Hf O O Hf O O O O O Hf O O O O O Hf O O O O Hf O Hf Hf Hf Hf O O O O O Hf O C O O O O O C O C O C", "tags": "111110010000110110011101010101100001001110000101001011000001110010111011222111211211211111222111121211121212111112122212112122121112111112111221111111111111", "positions_angstrom": [[6.363, 6.863, 9.801], [10.348, 9.449, 12.82], [1.833, 4.514, 10.724], [3.313, 1.324, 12.165], [7.16, 0.432, 9.876], [4.228, 0.771, 6.185], [3.615, 0.023, 8.539], [10.155, 6.354, 10.31], [8.544, 1.323, 6.301], [1.654, 8.799, 6.805], [7.317, 7.693, 6.282], [6.32, 3.353, 6.337], [7.69, 4.59, 11.151], [7.27, 3.377, 10.162], [10.498, 6.438, 8.726], [6.679, 5.866, 11.052], [9.112, 5.172, 10.693], [3.289, 8.769, 6.636], [4.272, 9.977, 7.154], [6.684, 8.379, 10.128], [1.317, 0.448, 14.69], [1.58, 9.206, 17.571], [1.027, 1.058, 6.016], [5.903, 3.073, 9.345], [3.034, 5.487, 8.202], [4.902, 2.1, 10.164], [7.544, 6.204, 6.925], [9.663, 7.76, 10.91], [8.376, 9.32, 8.165], [4.81, 1.286, 11.57], [6.508, 3.11, 13.468], [3.107, 3.1, 7.311], [0.102, 6.146, 7.146], [7.594, 2.522, 5.752], [7.888, 10.376, 5.885], [0.531, 1.303, 12.409], [9.104, 5.886, 6.618], [1.35, 9.315, 8.347], [1.832, 1.701, 11.593], [9.644, 10.314, 10.221], [0.993, 5.842, 11.047], [2.081, 4.222, 7.846], [1.308, 1.248, 7.622], [0.946, 4.78, 6.839], [2.177, 1.953, 5.238], [1.692, 3.312, 11.749], [8.712, 1.345, 7.945], [6.711, 9.756, 10.924], [7.343, 9.203, 6.885], [6.665, 4.953, 6.344], [5.891, 1.936, 12.571], [1.139, 9.95, 5.758], [5.268, 10.223, 11.465], [4.061, 5.523, 9.418], [8.544, 0.18, 9.069], [5.803, 9.532, 7.277], [6.145, 2.661, 7.815], [0.892, 7.412, 6.497], [7.179, 6.339, 8.504], [5.182, 4.148, 13.593], [1.435, 3.845, 9.283], [0.097, 0.359, 13.642], [2.012, 0.276, 8.733], [4.918, 3.121, 5.5], [3.359, 5.031, 10.773], [10.025, 1.533, 5.656], [1.766, 0.999, 10.136], [9.44, 9.259, 11.496], [5.231, 4.501, 9.122], [3.613, 2.255, 6.011], [4.762, 6.953, 9.531], [7.901, 9.528, 11.995], [1.669, 8.686, 21.473], [8.675, 7.015, 22.603], [-0.064, 4.578, 20.994], [-0.178, 2.813, 19.584], [8.619, 1.651, 20.347], [8.453, 1.417, 16.038], [8.684, 3.589, 21.5], [1.692, 6.859, 18.784], [5.164, 7.087, 18.94], [6.925, 5.77, 22.731], [5.164, 0.966, 18.424], [6.876, 0.115, 20.208], [5.173, 0.623, 22.177], [4.055, 7.558, 12.498], [1.935, 6.052, 17.015], [5.175, 6.04, 17.311], [3.452, 2.766, 15.96], [5.165, 8.909, 17.885], [3.416, -0.713, 22.01], [6.917, -0.713, 22.021], [5.172, 7.023, 22.596], [3.295, 5.197, 19.014], [1.928, 1.092, 18.39], [2.457, 8.686, 11.253], [-0.187, 1.037, 16.795], [3.427, 8.209, 23.313], [8.53, 0.791, 18.466], [8.675, 0.619, 22.193], [3.353, 4.661, 16.971], [5.142, 1.674, 16.519], [1.872, 1.44, 16.324], [3.436, 4.582, 20.993], [3.445, 2.677, 20.018], [1.674, 0.623, 22.175], [7.017, 5.308, 19.057], [1.664, 6.116, 20.796], [6.871, 4.798, 17.1], [3.397, 0.129, 20.195], [7.002, 7.928, 19.245], [9.976, 3.906, 14.847], [1.734, 1.687, 20.342], [5.186, 3.595, 21.49], [8.688, 8.852, 17.648], [-0.086, -0.715, 22.02], [5.166, 6.115, 20.79], [3.425, 5.768, 22.734], [3.622, 0.31, 16.418], [-0.079, 8.205, 23.321], [6.321, 5.272, 15.111], [6.943, -0.656, 18.275], [6.915, 8.208, 23.322], [0.004, 5.348, 19.075], [1.684, 3.593, 21.492], [-0.074, 5.764, 22.74], [6.936, 2.672, 19.981], [6.94, 4.579, 20.993], [8.34, 3.193, 17.056], [6.812, 0.358, 16.444], [1.308, 3.424, 16.948], [5.174, 8.688, 21.461], [3.369, -0.624, 18.241], [-0.025, 7.954, 19.173], [10.11, 3.929, 17.717], [8.744, 6.961, 18.815], [5.182, 1.708, 20.4], [1.671, 7.018, 22.602], [0.258, 5.846, 13.799], [3.513, 8.198, 15.534], [-0.042, 0.209, 20.164], [8.678, 6.112, 20.795], [8.669, 8.682, 21.476], [-0.177, -0.554, 18.224], [5.772, 8.435, 14.74], [-0.138, 4.882, 14.307], [9.205, 0.871, 14.3], [4.06, 5.316, 15.07], [8.809, 5.719, 17.197], [3.312, 7.954, 19.208], [7.664, 3.944, 12.664], [3.257, 8.124, 11.877], [6.8, 2.502, 14.942], [5.176, 4.961, 14.622], [5.402, 3.472, 17.351], [4.642, 8.313, 15.135]]}, "run_times": ["melt and quench of 2 cells with the learned potential PET-MAD, 64 runs (156 atoms): 2,138 to 4,787 s each on 4 vCPUs (AMD EPYC, Intel Xeon).", "r²SCAN relaxation, 121 runs (156 atoms): 128 to 679 s each on 16 vCPUs (AMD EPYC, Intel Xeon).", "HSE06 single point, 3 runs (156 atoms): 426 to 552 s each on 16 vCPUs (AMD EPYC)."]}